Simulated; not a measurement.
{"formula": "V2O5", "space_group": "Fdd2", "property": "quasiparticle band gap", "method": {"name": "G₀W₀ from r²SCAN with the DFT code's correction for the incomplete basis, without phonons or spin–orbit coupling", "program": "The DFT code, with the basis correction from", "known_error": "In our tests on 28 compounds of Ti, V or Cr, G₀W₀ from r²SCAN with the basis correction and the self-energy's diagonal alone missed 9 measured band gaps by 0.3 eV on average (by 6% in the median) and by 0.9 at worst, and was too wide in 7 and too narrow in 2. It lay from 0.27 eV below to 2.61 eV above the 19 measured optical gaps, which excitons can lower, and differed from them by 32% in the median. Spin–orbit coupling was included in 24 of those tests."}, "notes": ["Excitons absorb light below this gap: by some tens of meV in a covalent semiconductor, by up to several tenths of an eV in an oxide, and by 1 to 4 eV where molecular ions or separate groups, such as NO₂⁻ or VO₄³⁻, hold them.", "Coordinates of k are in the reciprocal axes of the conventional cell."], "caution": "The crystal's structure or ground state is in some doubt; see the notes after the results.", "values": {"band_gap_eV": 4.88, "gap_type": "indirect, but nearly direct", "valence_top_at": "Γ", "conduction_bottom_at": "near k = (0.39, 0, 0)", "least_direct_gap_eV": 4.89, "least_direct_gap_at": "near k = (0.33, 0, 0)", "numerical_error_eV": 0.25, "quasiparticle_weight_at_valence_top": 0.71, "quasiparticle_weight_at_conduction_bottom": 0.72, "gap_between_the_same_states_in_r²SCAN_eV": 3.19, "gap_between_the_same_states_with_bare_exchange_eV": 14.9}, "measured": ["Measured on V2O5 (Pmmn): band gap 2.3 eV.", "Measured on V2O5 (Pmmn): band gap 2.17 eV (n-type, bulk oxide).", "Measured on V2O5 (layered bulk V2O5, Pmmn): optical gap 2.35 eV (optical measurement from earlier literature).", "Measured on V2O5 (Pmmn): smallest direct gap 2.3 eV (powder, diffuse reflectance)."], "structure": {"cell": {"a": 10.146, "b": 19.975, "c": 5.525}, "sites": [["V", "16b", 0.0423, 0.0802, 0], ["O", "8a", 0, 0, 0.1127], ["O", "16b", 0.1018, 0.372, 0.4539], ["O", "16b", 0.1345, 0.3213, 0.0006]], "relaxed_in": "r²SCAN", "starting_structure": "a calculated one from the Alexandria database"}, "ground_state": {"method": "r²SCAN", "program": "dft", "energy_above_hull_meV_per_atom": 52, "band_gap_eV": 3.19, "magnetic_order": "none"}, "notes_on_the_results": {"notes": ["At their nearest, the two edges' k-points lie 0.24 Å⁻¹ apart.", "Other k-points, in another valley or along a flat band, lie so near an edge in energy that whether the gap is direct is too close to tell. Taken at face value, the valence band is 0.02 eV lower at the zone-boundary point k = (0, 1, 0) than at Γ, and the conduction band is 0.04 eV higher at a point near k = (0.5, 0, 0.33) than at a point near k = (0.39, 0, 0).", "On 24 k-points, with the screening and the empty bands cut off at 100 eV, G₀W₀'s gap is an unconverged 5.15 eV between the final edge states. Extrapolating the mesh, from 12 and 24 points, changes that by −0.02 eV. The DFT code's own correction for the incomplete basis, taken from two further runs on that finer mesh, one without it and one with it and with the program's own choice of bands and screening cutoff, changes it by −0.26 eV. An edge lies between the mesh's points, where the correction is interpolated. The numerical error is about ±0.25 eV, mostly from the basis. The basis's share of that error isn't measured for this crystal, but is taken as 40% of the correction, and at least 0.25 eV.", "The compact d levels of V converge very slowly with the basis in GW, so where they form a band edge, the gap rests on the DFT code's correction for that basis, and may be off by a few tenths of an eV. Its accuracy isn't established for V, where the error may be larger.", "As is usual, this G₀W₀ takes only the self-energy's diagonal, and linearises the quasiparticle equation. The weights Z are from the runs without the basis correction.", "The DFT code gives the quasiparticle levels and their correction for the basis, and our own scripts extrapolate them in k-points and interpolate them onto a denser mesh of k-points.", "The remaining notes are on the crystal's structure and ground state.", "The crystal lies 52 meV per atom above another structure of this formula, one from our own calculations in space group P4/n.", "Another structure of this formula, a measured one (COD 2020756) in space group Pmmn, lies 40 meV per atom below the crystal."]}, "run_times": {"this_property": ["G₀W₀@r²SCAN quasiparticle energies with their ground state (14 atoms, 12 k-points, 692 bands, 100 eV screening cutoff): 3.5 min on 4 vCPUs (Intel Xeon).", "G₀W₀@r²SCAN quasiparticle energies with their ground state (14 atoms, 24 k-points, 692 bands, 100 eV screening cutoff): 1.7 min on 16 vCPUs (Intel Xeon).", "r²SCAN single point with band energies (14 atoms, 48 k-points, bands at 7 k-points): 18 s on 4 vCPUs (Intel Xeon).", "G₀W₀@r²SCAN quasiparticle energies without the basis correction, with their ground state (14 atoms, 24 k-points, 692 bands, 100 eV screening cutoff): 99 s on 4 vCPUs (Intel Xeon).", "G₀W₀@r²SCAN quasiparticle energies with the basis correction, with their ground state (14 atoms, 24 k-points, 440 bands, 101 eV screening cutoff): 1.9 min on 4 vCPUs (Intel Xeon).", "Together these used 56 vCPU-minutes."]}}